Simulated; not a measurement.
{"formula": "NbV4W5", "space_group": "P4/mmm", "property": "electric field gradients and quadrupole couplings", "method": {"name": "r²SCAN", "program": "dft", "known_error": "In our tests on 74 crystals, 83 quadrupole couplings of various elements lay typically 10% from the measured ones, and within 25% four times in five, though small ones can be far off."}, "notes": ["The gradients are for atoms at rest. Vzz is the tensor's principal value of largest size. A coupling is the size of eQVzz/h, for the isotope's tabulated quadrupole moment Q (Stone, IAEA, INDC(NDS)-0833, 2021). A site's number counts its element's sites in the structure's order.", "Spin–orbit coupling is left out, which can move the gradients at and beside W. In our tests it moved some heavy elements' by next to nothing, and Bi's in Bi₂Se₃ by over half.", "We haven't compared a gradient at W1, W2 and W3 with measurement, so the known error doesn't cover it."], "caution": "Some of these results are doubtful; see the notes after them.", "values": {"sites": {"Nb": {"Vzz_1e21_V_per_m2": -0.02}, "V1": {"Vzz_1e21_V_per_m2": -0.34, "asymmetry": 0.0, "isotope": "51V", "quadrupole_coupling_size_MHz": 0.424, "highest_NQR_line_MHz": 0.091}, "V2": {"Vzz_1e21_V_per_m2": null}, "W1": {"Vzz_1e21_V_per_m2": -2.76, "asymmetry": 0.0}, "W2": {"Vzz_1e21_V_per_m2": 5.48, "asymmetry": 0.0}, "W3": {"Vzz_1e21_V_per_m2": -2.08, "asymmetry": 0.0}}}, "structure": {"cell": {"a": 3.102, "c": 15.493}, "sites": [["Nb", "1a", 0, 0, 0], ["V", "2g", 0, 0, 0.2052], ["V", "2g", 0, 0, 0.402], ["W", "1d", 0.5, 0.5, 0.5], ["W", "2h", 0.5, 0.5, 0.1083], ["W", "2h", 0.5, 0.5, 0.3043]], "relaxed_in": "r²SCAN", "starting_structure": "a calculated one from the Alexandria database"}, "ground_state": {"method": "r²SCAN", "program": "dft", "energy_above_hull_meV_per_atom": 43, "magnetic_order": "none"}, "notes_on_the_results": {"notes": ["In 10²¹ V/m², Vzz comes out as −0.05 (asymmetry 0.00) at V2. That isn't given as a value, since it changes much with the k-points.", "At Nb, a coarser mesh of k-points changes the gradient by 28%.", "By Löwdin's projections, Nb's d orbitals hold 4.45 electrons, and dxy + dx²−y² − (dxz + dyz)/2 − dz² is +0.03, with z along the axis of Vzz. These counts move charge from anions to cations, so they compare only between sites with like neighbours, and to about 0.03 electron. A positive imbalance makes Vzz more positive, but uneven p orbitals, which aren't counted, often outweigh it.", "At V1, W1, W2 and W3, a coarser mesh of k-points may change the gradient by up to a quarter, or by 0.04 × 10²¹ V/m² where it is small.", "At Nb the asymmetry comes out as 0.00, with Vzz along c, and 93Nb's coupling and highest NQR line as 0.152 and 0.025 MHz. Only Vzz is given as a value, and it shows only that the gradient is near zero, since in a metal so small a one may be mostly the k-mesh's noise."]}, "run_times": {"this_property": ["r²SCAN single point with electric field gradients (10 atoms, 2,646 k-points): 22 s on 16 vCPUs (AMD EPYC).", "r²SCAN single point with electric field gradients (10 atoms, 1,200 k-points): 31 s on 4 vCPUs (AMD EPYC).", "r²SCAN single point (10 atoms, 576 k-points): 27 s on 4 vCPUs (AMD EPYC).", "Together these used 9.7 vCPU-minutes."]}}